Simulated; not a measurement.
{"formula": "MgNb5Ru6", "space_group": "Immm", "property": "Mössbauer parameters", "of": {"nucleus": "99Ru"}, "method": {"name": "r²SCAN", "program": "dft", "known_error": "In our tests its isomer shifts missed 11 measured ones by 0.06 mm/s on average, of a range of 1.9."}, "notes": ["The parameters are for atoms at rest. Velocities are for the γ ray of 89.4 keV. The coupling is eQVzz, for the excited level's tabulated quadrupole moment Q of +231 mb (Stone, IAEA, INDC(NDS)-0833, 2021). A site's number counts its element's sites in the structure's order.", "The isomer shift is against Ru metal, from the density at the nucleus by a straight line that is fitted to the measured shifts of 11 sites. Four of those are complex ions, which we calculated in salts of our own choice. We haven't compared this nucleus's calculated couplings with measured ones."], "structure": {"cell": {"a": 4.417, "b": 6.409, "c": 13.165}, "sites": [["Mg", "2a", 0, 0, 0], ["Nb", "2d", 0.5, 0, 0.5], ["Nb", "4i", 0, 0, 0.3432], ["Nb", "4j", 0.5, 0, 0.1664], ["Ru", "4h", 0, 0.2597, 0.5], ["Ru", "8l", 0, 0.2445, 0.1702]], "relaxed_in": "r²SCAN", "starting_structure": "a calculated one from the Alexandria database"}, "values": {"sites": {"Ru1": {"isomer_shift_mm_per_s": -0.01, "quadrupole_coupling_mm_per_s": 0.17, "Vzz_1e21_V_per_m2": 2.18, "asymmetry": 0.5, "Vzz_axis": "along c"}, "Ru2": {"isomer_shift_mm_per_s": -0.04, "quadrupole_coupling_mm_per_s": 0.28, "Vzz_1e21_V_per_m2": 3.58, "asymmetry": 0.06, "Vzz_axis": "along b"}}, "mean_isomer_shift_mm_per_s": -0.03}, "ground_state": {"method": "r²SCAN", "program": "dft", "energy_above_hull_meV_per_atom": 38, "magnetic_order": "none"}, "notes_on_the_results": {"notes": ["By Löwdin's projections, Ru1's d orbitals hold 7.44 electrons, and dxy + dx²−y² − (dxz + dyz)/2 − dz² is +0.10, with z along the axis of Vzz; Ru2's d orbitals hold 7.37 electrons, and dxy + dx²−y² − (dxz + dyz)/2 − dz² is +0.02, with z along the axis of Vzz. These counts move charge from anions to cations, so they compare only between sites with like neighbours, and to about 0.03 electron. A positive imbalance makes Vzz more positive, but uneven p orbitals, which aren't counted, often outweigh it.", "The remaining notes are on the crystal's structure and ground state.", "The crystal's relaxation began in space group C2/m with 12 atoms in the primitive cell, and ended within 0.03 Å of the higher symmetry of space group Immm."]}, "run_times": {"this_property": ["r²SCAN single point with electric field gradients (12 atoms, 1,024 k-points): 20 s on 16 vCPUs (AMD EPYC).", "r²SCAN single point with electric field gradients (12 atoms, 480 k-points): 40 s on 4 vCPUs (AMD EPYC).", "r²SCAN single point (12 atoms, 480 k-points): 57 s on 4 vCPUs (AMD EPYC).", "Together these used 12 vCPU-minutes."]}}